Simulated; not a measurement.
{"material": "amorphous Ge₃₁Sb₂₃As₈Te₃₈", "family": "selector and phase-change alloys", "design": {"base": "Te", "second": "Ge", "second_percent": 31, "third": "Sb", "third_percent": 23, "fourth": "As", "fourth_percent": 8}, "nominal_atomic_percent": {"As": 8.0, "Ge": 31.0, "Sb": 23.0, "Te": 38.0}, "method": "A learned potential (a NEP) cooled 6 melts of about 100 atoms (starting temperature 1200 K) at 0.7 K/ps, under 0.3 GPa, and another, PET-MAD, annealed them. r²SCAN+rVV10 then relaxed each glass's atoms and volume at 0 K. The melts were cooled under a load, which was chosen to bring six trial glasses near their measured densities. So fast a quench leaves more disorder than a real glass has, and the composition may really crystallise or unmix. The cells were relaxed in r²SCAN+rVV10 at one k-point, without spin, first by VASP and then more tightly by our DFT code, which moved a cell's atoms by up to 1.63 Å. The density, the neighbours, the spectrum and HSE06's levels are our DFT code's, of the cells as it left them. The moduli, the formation energy and any dielectric constant are VASP's, of the cells as VASP had left them. A cell counts as relaxed if no force is over 0.15 eV/Å. A learned potential proposes how the ions follow a strain or a field, and directions in which it slides are pinned. That can leave one cell's modulus a fifth too high. The moduli are Voigt's averages, an upper bound. Neighbours are counted within 0.4 Å of the sum of their covalent radii but not across four-membered rings, and their means are over the atoms. The mean bond length averages each kind of bond's median. The formation energy is from the elements' crystals and molecules, whose runs had their own cutoff and k-meshes, with no correction. The electrons' responses are plain r²SCAN's. The spectrum is our DFT code's, of independent electrons on a 2×2×2 mesh, with the empty bands raised by HSE06's shift. Tauc's line is fitted where α is 100,000 to 400,000 per cm. The index is at 1550 nm, from that spectrum alone. The index leaves out the defects' absorption, below the Tauc gap or under 0.25 eV in r²SCAN. A nearly gapless cell's index can be a fifth from the others'. The gap between a cell's HSE06 levels is left out where its gap at Γ in r²SCAN+rVV10 is under 0.25 eV, as such a cell may have a lower state with spin. In plain r²SCAN the mean gap of the cells whose HSE06 gaps are given is 0.38 eV at Γ, but 0.19 eV on the spectrum's mesh, so a gap at Γ can overstate a cell's band gap.", "check_against_measurements": {"summary": "Against measurements on chalcogenide films and glasses, this method's mean error, and its root-mean-square error in a change, were: density 3% low and 4% (32 cases, and 1 with no value); Young's modulus 14% low and 20% (32 cases); index 7% high and 11% (18 cases); dielectric constant κ 4% high and 24% (8 cases, and 2 with no value); Tauc gap 22% low and 29% (27 cases). Over amorphous materials of all sorts, they were 1% high and 2% for 50 bond lengths, and 1% high and 13% for 53 coordination numbers. Between like materials the Tauc gap did no better than predicting no change. There were too few cases to judge dielectric constant κ. No formation energy or thermal conductivity was compared. The check didn't have our DFT code's relaxation, spectra and levels, so the errors with those are untested.", "properties": {"density": {"bar": "met", "least_change_taken_as_resolved": "10%"}, "Young's modulus": {"bar": "missed, with an error in a change of 20%, against a bar of 13% and 44% for predicting no change", "least_change_taken_as_resolved": "22%"}, "refractive index": {"bar": "missed, with an error in a change of 11%, against a bar of 3.5% and 22% for predicting no change", "least_change_taken_as_resolved": "13%"}, "mean bond length": {"bar": "missed, with an error in a change of 2.7% among films, against a bar of 2% and 22% for predicting no change", "least_change_taken_as_resolved": "4%"}, "mean coordination number": {"bar": "missed, with an error in a change of 13% (15% among films), against a bar of 10% and 69% for predicting no change", "least_change_taken_as_resolved": "17%"}}, "failed": {"Tauc gap, between like materials": "an error in a change of 29%, against a bar of 9% and 24% for predicting no change"}}, "density_g_per_cm3": {"mean": 5.633, "standard_error": 0.042, "cells": 6}, "youngs_modulus_gpa": null, "refractive_index": null, "tauc_gap_ev": {"mean": 0.38, "standard_error": 0.033, "cells": 6}, "mean_coordination": {"mean": 3.0, "standard_error": 0.016, "cells": 6}, "mean_bond_length_angstrom": {"mean": 2.705, "standard_error": 0.005, "cells": 6}, "formation_energy_ev_per_atom": {"mean": 0.074, "standard_error": 0.002, "cells": 6}, "reuss_lower_bound_on_youngs_modulus_gpa": null, "neighbours": {"As": {"As": {"number": 0.292, "median_distance_angstrom": 2.486}, "Ge": {"number": 1.792, "median_distance_angstrom": 2.482}, "Sb": {"number": 0.917, "median_distance_angstrom": 2.705}, "Te": {"number": 0.208, "median_distance_angstrom": 2.655}}, "Ge": {"As": {"number": 0.462, "median_distance_angstrom": 2.482}, "Ge": {"number": 0.817, "median_distance_angstrom": 2.494}, "Sb": {"number": 0.57, "median_distance_angstrom": 2.703}, "Te": {"number": 1.833, "median_distance_angstrom": 2.688}}, "Sb": {"As": {"number": 0.319, "median_distance_angstrom": 2.705}, "Ge": {"number": 0.768, "median_distance_angstrom": 2.703}, "Sb": {"number": 0.855, "median_distance_angstrom": 2.92}, "Te": {"number": 1.225, "median_distance_angstrom": 2.887}}, "Te": {"As": {"number": 0.044, "median_distance_angstrom": 2.655}, "Ge": {"number": 1.496, "median_distance_angstrom": 2.688}, "Sb": {"number": 0.741, "median_distance_angstrom": 2.887}}}, "spectrum": {"note": "Near and below the gap it includes the defect states that so fast a quench leaves. There one cell's transition can dominate, and so coarse a mesh can exaggerate it. Points that those lowest transitions dominate are left out.", "photon_energy_ev": [0.9, 1.4, 1.9, 2.4, 2.9, 3.4], "epsilon_2": [10.794, 15.557, 18.089, 19.287, 18.951, 17.12]}, "each_cells_hse06_gap_between_levels_at_gamma_ev": [0.632, 0.65, 0.579, 0.526, 0.382, null], "hse06_shift_of_the_spectrum_ev": 0.233, "each_cells_refractive_index": [null, 4.614, 4.986, 5.173, 5.145, 5.222], "notes_on_the_results": {"why_null": "Values of refractive_index and each_cells_refractive_index that aren't known to be sound are left out. Values of youngs_modulus_gpa and reuss_lower_bound_on_youngs_modulus_gpa that aren't known to be sound are left out.", "remarks": ["Cell 1 gave no response to a field. As VASP had left it, its gap in r²SCAN is under 0.25 eV on the spectrum's finer mesh, which is too narrow for a finite field, and its response is left out.", "Cell 3 gave no response to a field. As VASP had left it, its gap in r²SCAN is under 0.25 eV, which is too narrow for a finite field.", "Cell 4 gave no response to a field. As VASP had left it, its gap in r²SCAN is under 0.25 eV on the spectrum's finer mesh, which is too narrow for a finite field, and its response is left out.", "HSE06's highest filled and lowest empty levels at Γ may be a defect's.", "HSE06's shift is how much further apart it puts the six levels on each side of the gap, on average, than r²SCAN does.", "Tauc's line is fitted to the cells' mean r²SCAN spectrum of independent electrons, raised by HSE06's shift, where α is 100,000 to 400,000 cm⁻¹.", "The cells that have a spectrum have a mean density of 5.633 g/cm³."]}, "run_times": ["melt and quench on a learned NEP in LAMMPS, and an anneal on PET-MAD-S 1.6, 6 runs (97 to 103 atoms): 1,076 to 1,199 s each on 4 vCPUs (AMD EPYC).", "r²SCAN+rVV10 relaxation in our DFT code, 6 runs (97 to 103 atoms): 68 to 230 s each on 8 vCPUs (AMD EPYC, Intel Xeon).", "r²SCAN optical spectrum and HSE06 levels in our DFT code, 6 runs (97 to 103 atoms): 105 to 139 s each on 16 vCPUs (AMD EPYC)."]}